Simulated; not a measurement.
{"formula": "Ir3Si4", "space_group": "Pnma", "property": "surface energy and work function", "of": {"face": "(1 0 0)", "terminations": ["half a plane of Si, with Si at 1.00 Å and 2 Ir at 1.59 Å beneath it as cut", "half a plane of Si, with Si at 0.78 Å and Ir at 1.12 Å beneath it as cut"]}, "method": {"name": "r²SCAN on a slab", "program": "dft", "known_error": "In our r²SCAN tests, work functions were 0.2 eV too low on average and up to 0.7 (37 faces of 16 crystals), and five elements' mean surface energies within 21% of measurement; compounds' are untested."}, "notes": ["The surface stress is rough: in our test on one face of a metal, it went from 0.8 to 1.9 N/m with the mesh and the thickness.", "The cut leaves half of one plane on each side, and a face that ends in a whole plane can have very different values.", "The cut breaks 23.3 Ir–Si (2.40 to 2.69 Å), 9.3 Si–Si (2.61 Å) and 4.7 Ir–Ir (2.96 Å) bonds per nm², for the two new faces together.", "The slab's two sides differ, so its energy and stress are their means, and any pair of numbers is in the order of the terminations.", "The slab is bare and stoichiometric. A learned potential (PET-OMat) chose its cut and starting positions, from which r²SCAN relaxed it, with its middle held. A reconstruction may have been missed, and no other thickness was tried.", "The values leave out spin–orbit coupling."], "values": {"mean_surface_energy_J_per_m2": 2.03, "work_function_eV": [4.89, 4.86], "mean_tensile_surface_stress_averaged_over_directions_N_per_m": 1.5, "outer_atoms_move_out_from_slab_middle_A": [{"Si": -0.19}, {"Si": -0.21}]}, "structure": {"cell": {"a": 18.9, "b": 3.7, "c": 5.809}, "sites": [["Ir", "4c", 0.0314, 0.25, 0.1964], ["Ir", "4c", 0.1763, 0.25, 0.0012], ["Ir", "4c", 0.3262, 0.25, 0.107], ["Si", "4c", 0.1436, 0.25, 0.3884], ["Si", "4c", 0.27, 0.25, 0.7175], ["Si", "4c", 0.4092, 0.25, 0.4226], ["Si", "4c", 0.4503, 0.25, 0.9738]], "relaxed_in": "r²SCAN", "starting_structure": "a calculated one from the Materials Project", "slab": {"atoms": 56, "thickness_A": 18.9, "surface_cell": {"a": 6.89, "b": 6.89, "gamma": 65.0}}}, "ground_state": {"method": "r²SCAN", "program": "dft", "energy_above_hull_meV_per_atom": 0, "magnetic_order": "none"}, "notes_on_the_results": {"notes": ["Relaxing forms new Si–Si bonds of 2.49 Å in place of severed ones.", "Another cut of this face gives 1.95 J/m², as the mean of its two sides."]}, "run_times": {"this_property": ["The learned potential PET-OMat, first guess at the structure, which DFT may not use (28 atoms): 11 s on 4 vCPUs (AMD EPYC).", "The learned potential PET-OMat, screening and relaxations of candidate slabs, 4 runs: from 73 s (at most 112 atoms, 1 face) to 4.9 min (at most 112 atoms, 12 faces) on 16 vCPUs (AMD EPYC), summing to 10 min.", "r²SCAN relaxation in a fixed cell, 5 runs (cell with vacuum): from 54 s (28 atoms, 70 k-points, 5 steps) to 2.1 min (56 atoms, 36 k-points, 6 steps) on 16 vCPUs (AMD EPYC), summing to 7.6 min.", "r²SCAN single point, 7 runs: from 41 s (28 atoms, 540 k-points) to 2.3 min (56 atoms, 64 k-points, cell with vacuum) on 16 vCPUs, summing to 9.0 min.", "r²SCAN single point, 2 runs (28 atoms): 1.9 min (504 k-points) and 5.4 min (600 k-points) on 4 vCPUs.", "Together these used 7.6 vCPU-hours.", "These runs were for 5 cuts of its faces together."]}}